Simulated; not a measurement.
{"formula": "AgScSeS", "space_group": "Cm", "property": "electric field gradients and quadrupole couplings", "method": {"name": "r²SCAN", "program": "dft", "known_error": "In our tests on 74 crystals, 83 quadrupole couplings of various elements lay typically 10% from the measured ones, and within 25% four times in five, though small ones can be far off."}, "notes": ["The gradients are for atoms at rest. Vzz is the tensor's principal value of largest size. A coupling is the size of eQVzz/h, for the isotope's tabulated quadrupole moment Q (Stone, IAEA, INDC(NDS)-0833, 2021).", "The remaining notes are on the crystal's structure and ground state.", "r²SCAN puts Cu's and Ag's filled d levels too high, so such a compound's gap is typically 0.6 to 1.1 eV too narrow, and can close."], "caution": "Some of these results are doubtful; see the notes after them.", "structure": {"cell": {"a": 6.68, "b": 3.797, "c": 6.596, "beta": 95.66}, "sites": [["Ag", "2a", 0, 0, 0], ["Sc", "2a", 0.0707, 0, 0.5129], ["Se", "2a", 0.7131, 0, 0.2711], ["S", "2a", 0.4201, 0, 0.7208]], "relaxed_in": "r²SCAN", "starting_structure": "a calculated one from the Alexandria database"}, "values": {"sites": {"Ag": {"Vzz_1e21_V_per_m2": 4.89, "asymmetry": 0.23}, "Sc": {"Vzz_1e21_V_per_m2": -0.199, "asymmetry": 0.96, "Vzz_axis": "at 16° to its shortest bond (to S)", "isotope": "45Sc", "quadrupole_coupling_size_MHz": 1.06, "highest_NQR_line_MHz": 0.204}, "Se": {"Vzz_1e21_V_per_m2": 2.42, "asymmetry": 0.54}, "S": {"Vzz_1e21_V_per_m2": -2.54, "asymmetry": 0.11, "isotope": "33S", "quadrupole_coupling_size_MHz": 4.26, "highest_NQR_line_MHz": 2.13}}}, "ground_state": {"method": "r²SCAN", "program": "dft", "energy_above_hull_meV_per_atom": 29, "magnetic_order": "none"}, "notes_on_the_results": {"notes": ["Where the asymmetry is near 1, Vzz's sign and axis say little."]}, "run_times": {"this_property": ["r²SCAN single point with electric field gradients (4 atoms, 500 k-points): 13 s on 4 vCPUs (AMD EPYC)."]}}